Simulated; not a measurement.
{"material": "amorphous SiO₂/largely crystalline HfO₂ with an oxide layer of 75% Al and 25% W", "family": "dipole layers between amorphous silica and largely crystalline hafnia", "design": {"dopant": "W", "codopant": "Al", "share": 75}, "added_cations_1e14_per_cm2": {"Al": 5.44, "W": 1.81}, "method": "Learned potentials made this structure. NEP89 quenched the two films, and PET-MAD relaxed them, and then, with every mass set to 25 u, melted the middle of the stack at 5000 K, held it at 3200 K for 4.5 ps, cooled it to 1400 K in 9 ps and then to 100 K, and relaxed it. r²SCAN at 500 eV (PAW, Γ point, dipole correction) then relaxed it for up to 12 steps, towards 0.12 eV/Å. Atoms tagged 0 stayed where the potentials put them, and those tagged 2 moved as one body. The undoped stacks' and crystalline oxides' values were calculated beforehand in the DFT code, with the same PAW files. A threshold shift is the vacuum step of a blank, which is the same stack with a layer of HfO₂, less this stack's.", "check_against_measurements": "This method missed its check: for six elements, differences between mean shifts were 0.32 V off, where 0.25 was allowed and predicting no change gives 0.44. That supports a large change's direction, and not its size. The other quantities are unchecked. Measured with Al alone, in other stacks: +40 mV for each 10¹⁴/cm² (Suarez-Segovia et al., IEEE Electron Device Letters), and +0.12 V for 0.56 nm of its oxide (Zheng et al., IEEE Transactions on Electron Devices, 2022). No measured shift was compared for W.", "limits": "There is no silicon channel, gate metal or fixed charge, and the layer was put at the interface by hand. The potentials have no explicit long-range electrostatics. PET-MAD's energies favour large dipoles more than r²SCAN's do, so it probably exaggerates differences between layers. The slab's free faces can set its gap. The melt's height is fixed by an assumed volume for each oxide, which the added thickness mostly repeats.", "note": "This is one small glass. Its step scatters from glass to glass by 0.6 to 1.2 V, depending on the layer, so only the mean of many is a prediction. A state's shares are as the DFT code divides it among the atoms, and another division would give other shares.", "zero_of_the_shifts": "The blank only adds HfO₂ to HfO₂, which should shift nothing, yet its vacuum step lies 0.26 ± 0.05 V from that of the stack with no layer, for an unknown cause. So the zero of these shifts is unsure by about that much, and those from the blank were mostly more negative than the measured ones.", "threshold_shift_of_all_cells_V": {"mean": 0.065, "standard_error": 0.077, "cells": 125, "mean_from_the_stack_with_no_layer": 0.329}, "r2SCAN": {"vacuum_step_hafnia_less_silica_eV": -1.281, "slab_gap_eV": 2.838, "highest_filled_state_shares": {"O": 0.94, "Si": 0.0, "Hf": 0.05, "Al": 0.01, "W": 0.0}, "lowest_empty_state_shares": {"O": 0.35, "Si": 0.0, "Hf": 0.05, "Al": 0.02, "W": 0.58}, "threshold_shift_V": -0.544, "largest_force_left_eV_per_angstrom": 0.073, "dopants": {"Al": {"effective_coordination_number": 4.27, "oxygen_bond_angstrom": 1.788, "share_of_its_oxygens_on_Si": 0.16, "share_of_its_oxygens_on_Hf": 0.68}, "W": {"effective_coordination_number": 4.06, "oxygen_bond_angstrom": 1.8, "share_of_its_oxygens_on_Si": 0.11, "share_of_its_oxygens_on_Hf": 0.44}}, "Si_O_Si_bridges": 46, "oxygens_on_one_Si": 4, "O_O_bonds": 0}, "structure_from_the_learned_potentials": {"cell_angstrom": [10.5, 10.5, 29.0], "elements": "O Si O O O O O O Si Si O O O Si O O O Si O O Si O O O Si Si O Si Si Si Si O O O O O O Si Si O Si O Si O O O O O Si Si O O O Si O O O Si O O Si O Si O O Si Si O O O O O Hf O O O Hf O O O O O O O O O Hf O Hf O O O O O O O Hf O O O O O Hf O Hf O O O Hf O Hf Hf Hf O O O Hf O Hf Hf O O O Hf Hf O Hf O Hf O O Hf O O O Hf O Hf Hf Hf O Hf O O Al O O O O O O Al O Al Al O O W O O O Al Al O O O W", "tags": "11000011000111110101000110110001100010001001010111000100100101010110100021211122221122221212212211122111121222221212111121122122212211111212211111111111111111111111111", "positions_angstrom": [[1.872, 2.74, 12.963], [0.842, 1.125, 9.386], [7.84, 9.416, 5.696], [8.157, 5.403, 7.485], [1.144, 0.239, 5.943], [3.814, 4.537, 5.683], [7.035, 8.71, 10.19], [7.025, 0.89, 9.595], [5.002, 1.686, 6.218], [2.759, 5.348, 6.646], [5.724, 2.92, 5.473], [4.906, 0.859, 12.785], [4.905, 10.184, 10.285], [4.7, 10.036, 11.899], [9.326, 5.094, 9.752], [6.862, 6.688, 11.969], [7.448, 3.324, 8.994], [9.592, 5.111, 11.34], [1.737, 1.59, 8.065], [0.697, 8.7, 12.441], [8.158, 5.497, 5.858], [0.932, 2.723, 5.745], [3.029, 6.828, 6.064], [0.514, 4.516, 11.676], [9.832, 8.156, 11.729], [9.995, 9.21, 8.748], [9.914, 8.502, 10.172], [1.614, 3.352, 11.523], [6.322, 9.556, 6.262], [4.019, 7.942, 6.68], [8.679, 4.283, 8.536], [5.08, 5.466, 10.063], [3.247, 9.326, 11.979], [1.177, 5.092, 6.545], [6.14, 9.698, 7.88], [0.122, 8.522, 5.7], [2.614, 9.379, 15.606], [4.744, 5.787, 8.542], [5.435, 4.437, 5.927], [9.903, 0.354, 8.798], [6.925, 5.186, 12.529], [5.652, 0.36, 5.602], [0.051, 3.935, 6.323], [10.322, 2.451, 15.422], [9.838, 3.474, 7.717], [5.205, 2.798, 10.18], [8.956, 8.503, 7.736], [1.415, 0.033, 10.519], [1.761, 9.957, 12.001], [6.27, 2.241, 9.104], [4.578, 7.365, 8.117], [5.369, 8.294, 5.848], [9.338, 4.465, 5.369], [7.038, 8.278, 11.77], [8.583, 6.984, 5.458], [2.973, 9.179, 6.59], [0.888, 2.444, 10.337], [1.333, 9.26, 6.547], [5.412, 1.902, 7.764], [3.06, 3.988, 11.047], [9.041, 8.372, 6.114], [5.809, 9.001, 12.491], [1.845, 1.586, 6.445], [9.692, 6.593, 11.945], [5.596, 4.886, 7.489], [4.653, 4.117, 10.916], [6.282, 9.952, 9.457], [3.397, 1.702, 6.036], [8.474, 8.782, 12.368], [3.217, 5.222, 8.229], [0.969, 8.95, 8.103], [6.674, 5.241, 5.228], [6.407, 7.772, 23.345], [4.008, 2.423, 20.109], [10.363, 6.034, 23.719], [1.161, 6.209, 19.556], [9.334, 8.685, 16.355], [9.5, 2.559, 20.02], [2.305, 9.53, 23.766], [5.11, 9.521, 23.715], [2.624, 4.274, 21.942], [10.404, 4.286, 21.755], [3.9, 9.534, 20.088], [7.123, 5.172, 14.164], [2.306, 6.024, 23.76], [7.88, 0.776, 21.954], [6.406, 0.773, 23.342], [7.552, 9.526, 23.772], [10.388, 4.394, 19.655], [10.41, 0.777, 21.758], [7.501, 9.213, 15.726], [10.356, 2.537, 23.709], [2.63, 0.775, 21.951], [6.665, 7.608, 17.604], [5.16, 7.767, 21.757], [7.882, 7.78, 21.961], [1.635, 2.996, 14.953], [1.632, 0.163, 13.428], [4.33, 8.275, 17.519], [5.153, 4.272, 21.749], [2.3, 2.529, 23.761], [3.948, 0.701, 17.957], [5.345, 0.752, 19.633], [9.157, 9.498, 20.193], [2.734, 2.473, 18.173], [10.412, 7.791, 21.766], [2.195, 6.502, 16.874], [7.876, 4.281, 21.949], [3.744, 6.024, 22.232], [7.547, 2.526, 23.76], [8.994, 6.03, 22.245], [1.156, 4.278, 23.339], [2.7, 5.421, 18.503], [5.159, 0.768, 21.754], [1.594, 1.141, 19.186], [5.109, 6.017, 23.711], [5.403, 7.799, 19.425], [9.703, 0.226, 17.691], [0.201, 7.991, 19.745], [8.18, 6.169, 18.097], [5.105, 2.525, 23.708], [8.891, 6.654, 16.104], [6.51, 5.917, 19.439], [1.162, 7.78, 23.349], [1.156, 0.778, 23.343], [2.01, 3.916, 16.874], [3.745, 9.525, 22.237], [7.552, 6.023, 23.77], [8.99, 2.53, 22.235], [3.949, 6.217, 19.905], [10.362, 9.538, 23.73], [3.74, 2.526, 22.231], [6.52, 2.369, 19.4], [9.84, 4.91, 17.755], [6.339, 9.554, 19.417], [0.346, 5.835, 16.079], [1.771, 3.8, 19.38], [6.402, 4.274, 23.337], [10.172, 0.638, 19.656], [8.998, 9.53, 22.249], [2.63, 7.777, 21.954], [5.56, 4.055, 19.669], [1.696, 8.821, 18.2], [1.144, 9.591, 20.418], [5.085, 1.298, 14.436], [5.082, 10.329, 15.622], [4.251, 4.06, 18.194], [4.705, 4.694, 15.504], [7.051, 4.589, 17.086], [0.878, 4.836, 14.592], [5.428, 7.525, 14.991], [2.617, 8.185, 16.888], [0.516, 7.826, 15.373], [1.132, 9.352, 14.529], [3.339, 0.433, 16.188], [3.621, 1.881, 15.174], [5.539, 4.368, 12.274], [5.837, 8.633, 16.195], [10.24, 10.146, 15.25], [8.25, 4.435, 11.984], [9.446, 7.857, 18.177], [10.496, 1.012, 16.329], [2.404, 10.038, 19.295], [9.117, 5.999, 20.058], [6.337, 2.444, 15.004], [1.762, 1.258, 16.62], [6.326, 4.196, 15.49]]}, "structure_after_r2SCAN": {"cell_angstrom": [10.5, 10.5, 29.0], "elements": "O Si O O O O O O Si Si O O O Si O O O Si O O Si O O O Si Si O Si Si Si Si O O O O O O Si Si O Si O Si O O O O O Si Si O O O Si O O O Si O O Si O Si O O Si Si O O O O O Hf O O O Hf O O O O O O O O O Hf O Hf O O O O O O O Hf O O O O O Hf O Hf O O O Hf O Hf Hf Hf O O O Hf O Hf Hf O O O Hf Hf O Hf O Hf O O Hf O O O Hf O Hf Hf Hf O Hf O O Al O O O O O O Al O Al Al O O W O O O Al Al O O O W", "tags": "11000011000111110101000110110001100010001001010111000100100101010110100021211122221122221212212211122111121222221212111121122122212211111212211111111111111111111111111", "positions_angstrom": [[1.584, 2.796, 12.848], [0.795, 1.164, 9.361], [7.84, 9.416, 5.696], [8.157, 5.403, 7.485], [1.144, 0.239, 5.943], [3.814, 4.537, 5.683], [6.888, 8.651, 10.194], [6.961, 0.856, 9.639], [5.002, 1.686, 6.218], [2.759, 5.348, 6.646], [5.724, 2.92, 5.473], [4.617, 0.881, 12.752], [4.785, 10.164, 10.266], [4.525, 10.038, 11.88], [9.23, 5.141, 9.755], [6.748, 6.67, 12.042], [7.448, 3.324, 8.994], [9.54, 5.16, 11.335], [1.737, 1.59, 8.065], [0.515, 8.753, 12.455], [8.158, 5.497, 5.858], [0.932, 2.723, 5.745], [3.029, 6.828, 6.064], [0.547, 4.701, 11.488], [9.672, 8.184, 11.715], [9.995, 9.21, 8.748], [9.846, 8.528, 10.172], [1.525, 3.43, 11.406], [6.322, 9.556, 6.262], [4.019, 7.942, 6.68], [8.679, 4.283, 8.536], [5.062, 5.452, 10.06], [3.06, 9.358, 12.012], [1.177, 5.092, 6.545], [6.14, 9.698, 7.88], [0.122, 8.522, 5.7], [1.971, 9.386, 15.474], [4.744, 5.787, 8.542], [5.435, 4.437, 5.927], [9.903, 0.354, 8.798], [6.862, 5.144, 12.544], [5.652, 0.36, 5.602], [0.051, 3.935, 6.323], [9.647, 2.471, 15.077], [9.838, 3.474, 7.717], [5.183, 2.78, 10.147], [8.956, 8.503, 7.736], [1.341, 0.106, 10.523], [1.598, 10.037, 12.017], [6.273, 2.228, 9.102], [4.578, 7.365, 8.117], [5.369, 8.294, 5.848], [9.338, 4.465, 5.369], [6.873, 8.258, 11.783], [8.583, 6.984, 5.458], [2.973, 9.179, 6.59], [0.779, 2.526, 10.238], [1.333, 9.26, 6.547], [5.412, 1.902, 7.764], [3.037, 3.939, 11.017], [9.041, 8.372, 6.114], [5.644, 9.012, 12.475], [1.845, 1.586, 6.445], [9.563, 6.633, 11.954], [5.596, 4.886, 7.489], [4.624, 4.089, 10.882], [6.189, 9.932, 9.468], [3.397, 1.702, 6.036], [8.313, 8.802, 12.346], [3.217, 5.222, 8.229], [0.969, 8.95, 8.103], [6.674, 5.241, 5.228], [5.571, 7.88, 23.118], [3.193, 2.524, 19.869], [9.527, 6.141, 23.491], [0.386, 6.289, 19.418], [8.687, 8.732, 16.096], [8.693, 2.657, 19.789], [1.469, 9.637, 23.538], [4.274, 9.629, 23.488], [1.788, 4.382, 21.714], [9.568, 4.393, 21.528], [3.083, 9.652, 19.896], [6.913, 5.052, 14.181], [1.47, 6.132, 23.532], [7.043, 0.883, 21.727], [5.569, 0.88, 23.114], [6.715, 9.634, 23.544], [9.611, 4.47, 19.445], [9.574, 0.884, 21.531], [6.825, 9.233, 15.486], [9.52, 2.644, 23.482], [1.793, 0.882, 21.723], [6.01, 7.72, 17.448], [4.324, 7.874, 21.529], [7.046, 7.887, 21.733], [0.986, 3.048, 14.755], [1.286, 0.263, 13.397], [3.65, 8.278, 17.368], [4.317, 4.379, 21.522], [1.463, 2.636, 23.533], [3.109, 0.711, 17.802], [4.544, 0.837, 19.44], [8.37, 9.591, 19.951], [1.98, 2.569, 17.939], [9.576, 7.898, 21.538], [1.475, 6.557, 16.695], [7.04, 4.388, 21.721], [2.908, 6.131, 22.005], [6.711, 2.634, 23.533], [8.158, 6.137, 22.017], [0.32, 4.386, 23.111], [1.921, 5.519, 18.35], [4.323, 0.876, 21.526], [0.772, 1.27, 18.904], [4.273, 6.125, 23.483], [4.651, 7.877, 19.266], [8.997, 0.291, 17.398], [-0.537, 8.108, 19.532], [7.473, 6.271, 17.909], [4.268, 2.632, 23.48], [8.198, 6.725, 15.9], [5.729, 6.031, 19.253], [0.326, 7.887, 23.121], [0.32, 0.886, 23.116], [1.249, 3.993, 16.632], [2.909, 9.633, 22.01], [6.716, 6.13, 23.542], [8.153, 2.637, 22.008], [3.173, 6.291, 19.734], [9.525, 9.645, 23.502], [2.904, 2.633, 22.003], [5.704, 2.464, 19.193], [9.129, 4.985, 17.542], [5.547, 9.649, 19.251], [-0.342, 5.866, 15.848], [0.978, 3.88, 19.126], [5.566, 4.381, 23.11], [9.368, 0.736, 19.401], [8.162, 9.637, 22.022], [1.794, 7.885, 21.726], [4.777, 4.169, 19.449], [0.983, 8.87, 18.015], [0.343, 9.757, 20.155], [4.54, 1.338, 14.41], [4.412, 10.363, 15.542], [3.474, 4.18, 17.973], [4.232, 4.721, 15.148], [6.343, 4.623, 17.034], [0.171, 4.865, 14.343], [4.75, 7.538, 14.843], [1.956, 8.218, 16.756], [-0.158, 7.842, 15.128], [0.561, 9.366, 14.339], [2.642, 0.478, 15.997], [3.066, 1.966, 15.101], [5.501, 4.304, 12.24], [5.185, 8.664, 16.026], [9.625, 10.17, 14.963], [8.228, 4.453, 12.015], [8.768, 7.936, 17.941], [9.797, 1.055, 16.026], [1.634, 10.186, 19.034], [8.32, 6.076, 19.829], [5.828, 2.406, 15.023], [1.058, 1.33, 16.333], [5.823, 4.181, 15.372]]}, "run_times": ["melt and quench of 2 cells with the learned potential PET-MAD, 64 runs (167 atoms): 2,477 to 5,431 s each on 4 vCPUs (AMD EPYC, Intel Xeon).", "r²SCAN relaxation, 128 runs (167 atoms): 90 to 1,024 s each on 16 vCPUs (AMD EPYC, Intel Xeon).", "HSE06 single point, 4 runs (167 atoms): 403 to 511 s each on 16 vCPUs (AMD EPYC)."]}